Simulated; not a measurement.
{"formula": "FeCo2", "space_group": "I4/mmm", "property": "magnetocrystalline anisotropy and orbital moments", "method": {"name": "r²SCAN with spin–orbit coupling, in the projected form, by second variation, summed by tetrahedra", "program": "dft", "known_error": "On 20 ferromagnetic metals in our tests, given their measured structures and orders, it had the measured easy direction for 16 and the anisotropy constant within a factor of two for 10, but another order can reverse its sign. r²SCAN has no unique form for spins that can tilt. On 60 random magnets with small cells, in the DFT code but with smearing, older PAW data and coarser k-meshes, the spin–orbit part in its multicollinear form, which we trust less, differed from the projected form's by a median of 21%, and had the other sign for 6. In the projected form, second variation came within 10% of self-consistent runs for 56 of the 58 of those that had both."}, "notes": ["The anisotropy is for 0 K, and includes the dipolar energy. We haven't tested the orbital moments against measurements.", "The remaining notes are on the crystal's structure and ground state.", "r²SCAN puts the magnetic metals Cr, Fe and Co too low in energy beside many of their compounds, so one that has been made can seem unstable, most of all where that element is among its competing phases.", "r²SCAN can give a metal moments that are too large, or that the real one lacks, and can choose the wrong order."], "values": {"anisotropy_constant_MJ_per_m3": -0.77, "anisotropy_energy_meV_per_magnetic_atom": -0.054, "easy_plane_at_right_angles_to": "c", "direction_is_clear_of_the_k_point_error": true, "field_that_turns_it_out_of_the_plane_T": 0.86, "spin_magnetisation_T": 2.25, "orbital_moments_μB": {"spins along c": {"Fe": 0.052, "Co": 0.066}, "spins along a": {"Fe": 0.052, "Co": 0.07}}}, "structure": {"cell": {"a": 2.82, "c": 8.486}, "sites": [["Fe", "2a", 0, 0, 0], ["Co", "4e", 0, 0, 0.3341]], "relaxed_in": "r²SCAN", "starting_structure": "a calculated one from the Alexandria database"}, "ground_state": {"method": "r²SCAN", "program": "dft", "energy_above_hull_meV_per_atom": 7, "magnetic_order": "ferromagnetic"}, "notes_on_the_results": {"notes": ["Spin–orbit coupling is added to the collinear state by second variation. In r²SCAN the spin moments within atomic spheres are Fe 2.99, Co 1.96 μB. The magnetic atoms are taken to be those of Fe and Co.", "The spins lie in the plane at right angles to c. Along c they cost 0.054 meV per magnetic atom more, so K = −0.77 MJ/m³, to within about 0.03 from the k-points and how they are summed.", "In meV per magnetic atom, the energy along a less that along c is made of −0.051 from spin–orbit coupling in second variation with smearing, −0.001 from removing the smearing and −0.002 from the dipolar fields between the atoms (without a sample's shape). Half the change in each element's spin–orbit energy is Fe −0.002, Co −0.049. That splits what two elements cause together equally between them, and would add up to the first part if second order were exact.", "Orbital moments are means over a site's atoms, projected on orthogonalised (Löwdin) atomic orbitals, in second variation, and positive where parallel to the atom's spin.", "As a magnet it has no easy axis, and so no magnetic hardness.", "The dipolar part is summed over the spin density of the run without spin–orbit coupling. It leaves out each atom's field on itself, taking an atom to be all the points that lie nearest to it.", "In its projected form, r²SCAN sees the spin density only along the direction that is being tested, so a tilt of the spins away from that direction has no exchange field.", "The finest k-mesh has 9,000 points. The directions' energies are summed on it by tetrahedra, which have no smearing but converge more slowly with the k-mesh. The density, the spin and orbital moments and the elements' shares have a Gaussian smearing of 0.1 eV. The PAW data and the cutoff, of 561 eV, are the defaults of the DFT code."]}, "run_times": {"this_property": ["r²SCAN single point (3 atoms, 1,125 k-points, spin-polarised): 7 s on 4 vCPUs (Intel Xeon).", "NumPy and SciPy, dipolar sum over the spin density: 1 s on 4 vCPUs (Intel Xeon).", "r²SCAN single point with force-theorem magnetic anisotropy, continued from the converged state (3 atoms, 1,125 k-points, 9,000-point k-mesh for the non-self-consistent bands, spin-polarised): 49 s on 4 vCPUs (Intel Xeon).", "Together these used 3.8 vCPU-minutes."]}}